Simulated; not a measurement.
{"formula": "Ca2Ga2O5", "space_group": "Ima2", "property": "refractive index and optical absorption", "method": {"name": "r²SCAN by independent particles, moved to HSE06's gap, without excitons, local fields, phonons or spin–orbit coupling", "program": "dft", "known_error": "In our tests on 54 crystals with direct gaps over 1.2 eV, it missed the refractive index measured below the gap by 3% on average, while Abbe numbers were about a quarter too high, and absorption near the edge was often only half the measured."}, "notes": ["The remaining notes are on the crystal's structure and ground state.", "The gap in r²SCAN is typically 20 to 30% too narrow, by our tests."], "values": {"refractive_index_at_long_wavelengths": 1.84, "electronic_permittivity": 3.4, "refractive_index_at_589_nm": 1.87, "refractive_index_at_589_nm_by_polarisation": {"along a": 1.89, "along b": 1.87, "along c": 1.86}, "birefringence_at_long_wavelengths": 0.026, "birefringence_at_589_nm": 0.028, "abbe_number": 42, "onset_of_direct_absorption_at_1_per_μm_eV": 4.75, "onset_above_band_gap_eV": 0.72, "onset_of_direct_absorption_at_10_per_μm_eV": 5.49, "direct_absorption_at_589_nm_per_μm": 0, "efficiency_of_an_ideal_solar_cell_0.5_μm_thick_by_direct_absorption_percent": 0.0}, "structure": {"cell": {"a": 14.581, "b": 5.57, "c": 5.351}, "sites": [["Ca", "8c", 0.1071, 0.0276, 0], ["Ga", "4a", 0, 0, 0.4884], ["Ga", "4b", 0.25, 0.5706, 0.0354], ["O", "4b", 0.25, 0.6238, 0.3855], ["O", "8c", 0.0142, 0.7458, 0.2401], ["O", "8c", 0.1411, 0.0702, 0.4581]], "relaxed_in": "r²SCAN", "starting_structure": "a calculated one from the Materials Project"}, "ground_state": {"method": "r²SCAN", "program": "dft", "energy_above_hull_meV_per_atom": 9, "magnetic_order": "none"}, "notes_on_the_results": {"notes": ["Every transition is moved up by 1.02 eV, which makes the least direct gap 4.02 eV, as in HSE06. That is also its band gap.", "The transition across r²SCAN's least direct gap, at Γ, is forbidden or nearly so: its Kane energy 2|p|²/m is under 0.01 eV. The first transition at that point whose mean Kane energy is 1 eV or more lies 0.62 eV higher.", "Direct absorption that is under 1 per μm, but can still matter in a thick piece, begins at the least direct gap of 4.02 eV.", "Some polarisation reaches 1 per μm at 4.66 eV, and at 4.96 eV all of them do, a spread of 0.30 eV. By axis, it is first reached at 4.93 eV along a, 4.96 eV along b and 4.66 eV along c.", "Up to 11 eV, the mean ε₂, smoothed, has a peak of 4.6 at 8.9 eV.", "The onsets share the error of HSE06's gap. In our tests on crystals other than halides to which it gave 4 to 6 eV, HSE06 missed 14 measured band gaps by 0.4 eV on average, nearly always too narrow, and 28 edges of absorption by as much, either way."]}, "run_times": {"this_property": ["HSE06 single point (18 atoms, 32 k-points): 28 s on 16 vCPUs (AMD EPYC).", "r²SCAN single point with independent-particle optics, 2 runs (18 atoms, 72 k-points): 24 s (1 k-point for the optics, 48 empty bands) and 4.8 min (70 empty bands) on 4 vCPUs (AMD EPYC).", "Together these used 28 vCPU-minutes."]}}